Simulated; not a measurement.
{"formula": "Al4SiO8", "space_group": "C2/m", "property": "elastic stiffness", "method": {"name": "r²SCAN, from the stresses under strains of about 1% with the atoms relaxed, at 0 K", "program": "dft", "known_error": "In our tests of r²SCAN on semiconductors and insulators without moments, the bulk modulus was typically 6% from the measured one (167 crystals), and the shear modulus 4%, mostly too high (57)."}, "notes": ["The constants are the independent ones, in Voigt's notation, with x along a and y in the plane of a and b.", "The first three moduli are a polycrystal's, as Hill's means of Reuss's and Voigt's bounds, and they give the sound speeds and the Debye temperature. The hydrostatic bulk modulus is a single crystal's, in the limit of zero pressure. The minimum conductivity is Cahill's estimate of what vibrations alone would carry in the same solid fully disordered, at high temperature, and isn't the crystal's.", "An elastically stable crystal can still have unstable vibrations.", "The remaining notes are on the crystal's structure and ground state.", "The gap in r²SCAN is typically 20 to 30% too narrow, by our tests."], "values": {"bulk_modulus_GPa": 204, "shear_modulus_GPa": 119, "young_modulus_GPa": 300, "poisson_ratio": 0.25, "elastically_stable": true, "elastic_constants_GPa": {"C11": 257, "C12": 134, "C13": 137, "C22": 475, "C23": 105, "C33": 422, "C44": 120, "C55": 107, "C66": 135, "C15": -30.5, "C25": -8.5, "C35": -22.3, "C46": 0.8}, "density_g_per_cm3": 3.55, "hydrostatic_bulk_modulus_GPa": 196, "bulk_modulus_bounds_GPa": [196, 212], "shear_modulus_bounds_GPa": [115, 124], "universal_anisotropy_index": 0.5, "bulk_over_shear_modulus": 1.71, "young_moduli_along_x_y_z_GPa": [186, 401, 345], "linear_compressibilities_along_x_y_z_per_TPa": [2.8, 1.06, 1.26], "longitudinal_sound_speed_km_per_s": 10.1, "transverse_sound_speed_km_per_s": 5.8, "mean_sound_speed_km_per_s": 6.45, "debye_temperature_K": 906, "minimum_lattice_thermal_conductivity_W_per_m_K": 2.7}, "measured": ["Measured on Al4SiO8 (mullite, Pbam): bulk modulus 167.5 GPa (single crystal, 298 K, derived from single-crystal elastic constants, resonant ultrasound spectroscopy).", "Measured on Al4SiO8 (2:1 mullite, Pbam): density 3.125 g/cm³ (298 K, X-ray diffraction).", "Measured on Al4.8Si1.2O9.6 (alloy, mullite, Pbam): density 3.12 g/cm³ (single crystal, X-ray density)."], "structure": {"cell": {"a": 11.779, "b": 2.854, "c": 9.036, "beta": 125.56}, "sites": [["Al", "4i", 0.2415, 0, 0.6399], ["Al", "4i", 0.4611, 0, 0.2804], ["Si", "2a", 0, 0, 0], ["O", "4i", 0.1116, 0, 0.6974], ["O", "4i", 0.1577, 0, 0.2116], ["O", "4i", 0.3558, 0, 0.5391], ["O", "4i", 0.4427, 0, 0.0728]], "relaxed_in": "r²SCAN", "starting_structure": "a calculated one from the Open Quantum Materials Database"}, "ground_state": {"method": "r²SCAN", "program": "dft", "energy_above_hull_meV_per_atom": 61, "magnetic_order": "none"}, "run_times": {"this_property": ["r²SCAN relaxation in a fixed cell for the elastic constants, 8 runs (13 atoms, 144 k-points): from 15 s to 49 s (both of those: 5 steps) on 4 vCPUs, summing to 3.1 min.", "r²SCAN relaxation in a fixed cell for the elastic constants (13 atoms, 144 k-points, 2 steps): 5 s on 16 vCPUs (AMD EPYC).", "Together these used 14 vCPU-minutes."]}}